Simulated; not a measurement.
{"series": "GaN with 2 X on cation sites and 2 Sn on cation sites, in a cell of 48 formula units, stress-free", "what_changes": "the element X", "about": "These values are gathered from the members' own records, and the series may have further members that aren't given here. A pair of members is compared in the methods that have both. The methods disagree on it if two put it in opposite orders, each by more than any stated margin, and it's otherwise too close to tell if one is within that margin. Signs are counted likewise. A percentage is null where the mean size is within the margin. Agreement between methods doesn't show that they're right.", "quantities": [{"quantity": "the rock salt phase's energy over the wurtzite phase's, in meV per formula unit", "methods_and_checks": ["DFT, from structures that the learned potential PET-MAD proposed. Each semilocal functional has its own relaxations, and any other method is a single point on those of r²SCAN+rVV10. Rock salt's cations are always quasi-random. The nearest checks against measurements follow, for r²SCAN+rVV10. The dopant's share past which rock salt is lower than wurtzite, against where it first appears in films: 33% off on 4 values (mark 25%). This missed our marks. It's 49% against 35 to 40% in AlScN, 37% against 58% in ZnMgO, and 19% against 30% in AlCrN."], "members": [{"member": "Be", "r²SCAN+rVV10": 857.3, "r²SCAN": 908.5, "PBEsol": 825.4, "LDA": 844.9, "HSE06": 917.0}, {"member": "Mg", "r²SCAN+rVV10": 808.0, "r²SCAN": 863.3, "PBEsol": 779.4, "LDA": 796.1, "HSE06": 873.5}, {"member": "Ca", "r²SCAN+rVV10": 781.3, "r²SCAN": 836.8, "PBEsol": 750.2, "LDA": 764.7, "HSE06": 851.0}, {"member": "Sr", "note": "Its own record lists a doubt. In r²SCAN, the rock salt phase distorted past our own limit of 0.40 Å rms. In PBEsol, the rock salt phase distorted past our own limit of 0.40 Å rms. In LDA, the rock salt phase distorted past our own limit of 0.40 Å rms.", "r²SCAN+rVV10": 804.2, "HSE06": 872.5}, {"member": "Zn", "r²SCAN+rVV10": 846.8, "r²SCAN": 902.4, "PBEsol": 820.0, "LDA": 839.4, "HSE06": 911.8}], "agreement": {"margin": 2.0, "all methods": {"on_each_member's_sign": {"agree": 5, "disagree": 0}, "on_each_pair's_order": {"agree": 9, "disagree": 0, "too_close_to_tell": 1}}, "HSE06 against r²SCAN+rVV10": {"on_each_member's_sign": {"agree": 5, "disagree": 0}, "on_each_pair's_order": {"agree": 9, "disagree": 0, "too_close_to_tell": 1}, "mean_difference": 65.6, "mean_absolute_difference_as_percent_of_the_mean_size": 8.0, "mean_absolute_difference_in_changes_between_members_as_percent_of_their_mean_size": 12.0}, "r²SCAN against r²SCAN+rVV10": {"on_each_member's_sign": {"agree": 4, "disagree": 0}, "on_each_pair's_order": {"agree": 6, "disagree": 0}, "mean_difference": 54.4, "mean_absolute_difference_as_percent_of_the_mean_size": 6.6, "mean_absolute_difference_in_changes_between_members_as_percent_of_their_mean_size": 5.0}, "PBEsol against r²SCAN+rVV10": {"on_each_member's_sign": {"agree": 4, "disagree": 0}, "on_each_pair's_order": {"agree": 6, "disagree": 0}, "mean_difference": -29.6, "mean_absolute_difference_as_percent_of_the_mean_size": 3.6, "mean_absolute_difference_in_changes_between_members_as_percent_of_their_mean_size": 6.7}, "LDA against r²SCAN+rVV10": {"on_each_member's_sign": {"agree": 4, "disagree": 0}, "on_each_pair's_order": {"agree": 6, "disagree": 0}, "mean_difference": -12.1, "mean_absolute_difference_as_percent_of_the_mean_size": 1.5, "mean_absolute_difference_in_changes_between_members_as_percent_of_their_mean_size": 10.5}}}, {"quantity": "the wurtzite phase's gap, in eV", "methods_and_checks": ["DFT, from structures that the learned potential PET-MAD proposed. Each semilocal functional has its own relaxations, and any other method is a single point on those of r²SCAN+rVV10. The gap counts a defect's level. The nearest checks against measurements follow. The HSE06 gap, against AlScN, AlBN, AlYN and ZnMgO films: 12% off on 13 values (mark 10%); the changes are 39% off; 7 of 8 go the right way. This missed our marks."], "members": [{"member": "Be", "r²SCAN+rVV10": 2.15, "r²SCAN": 2.15, "PBEsol": 1.69, "LDA": 1.89, "HSE06": 3.03}, {"member": "Mg", "r²SCAN+rVV10": 2.11, "r²SCAN": 2.1, "PBEsol": 1.64, "LDA": 1.85, "HSE06": 2.98}, {"member": "Ca", "r²SCAN+rVV10": 2.02, "r²SCAN": 2.01, "PBEsol": 1.56, "LDA": 1.77, "HSE06": 2.92}, {"member": "Sr", "r²SCAN+rVV10": 1.79, "r²SCAN": 1.78, "PBEsol": 1.33, "LDA": 1.53, "HSE06": 2.72}, {"member": "Zn", "r²SCAN+rVV10": 1.94, "r²SCAN": 1.94, "PBEsol": 1.49, "LDA": 1.69, "HSE06": 2.85}], "agreement": {"margin": 0.03, "all methods": {"on_each_member's_sign": {"agree": 5, "disagree": 0}, "on_each_pair's_order": {"agree": 10, "disagree": 0}}, "r²SCAN against r²SCAN+rVV10": {"on_each_member's_sign": {"agree": 5, "disagree": 0}, "on_each_pair's_order": {"agree": 10, "disagree": 0}, "mean_difference": -0.006, "mean_absolute_difference_as_percent_of_the_mean_size": 0.3, "mean_absolute_difference_in_changes_between_members_as_percent_of_their_mean_size": 3.4}, "PBEsol against r²SCAN+rVV10": {"on_each_member's_sign": {"agree": 5, "disagree": 0}, "on_each_pair's_order": {"agree": 10, "disagree": 0}, "mean_difference": -0.46, "mean_absolute_difference_as_percent_of_the_mean_size": 23.0, "mean_absolute_difference_in_changes_between_members_as_percent_of_their_mean_size": 4.5}, "LDA against r²SCAN+rVV10": {"on_each_member's_sign": {"agree": 5, "disagree": 0}, "on_each_pair's_order": {"agree": 10, "disagree": 0}, "mean_difference": -0.256, "mean_absolute_difference_as_percent_of_the_mean_size": 12.8, "mean_absolute_difference_in_changes_between_members_as_percent_of_their_mean_size": 3.4}, "HSE06 against r²SCAN+rVV10": {"on_each_member's_sign": {"agree": 5, "disagree": 0}, "on_each_pair's_order": {"agree": 10, "disagree": 0}, "mean_difference": 0.898, "mean_absolute_difference_as_percent_of_the_mean_size": 44.9, "mean_absolute_difference_in_changes_between_members_as_percent_of_their_mean_size": 16.9}}}, {"quantity": "the barrier to uniform reversal by the layered hexagonal structure, in meV per formula unit", "methods_and_checks": ["DFT, from structures that the learned potential PET-MAD proposed. Each semilocal functional has its own relaxations, and any other method is a single point on those of r²SCAN+rVV10. A barrier is its top over the starting state, so it leaves out the larger climb from any lower structure on the way. Barriers have no measured values. The nearest checks against measurements follow, for r²SCAN+rVV10. The steepest slope of a uniform reversal's energy against its polarisation, in stress-free cells, against alloy films' coercive fields: 4.0 times as large on 9 values (mark 50%). This missed our marks. In clamped AlScN it's 6 times. Films switch by nuclei and moving walls. That slope's relative changes, against those of coercive fields: the changes are 39% off; 12 of 14 go the right way. This met our marks."], "members": [{"member": "Be", "r²SCAN+rVV10": 465.3, "r²SCAN": 469.0, "PBEsol": 444.9, "LDA": 463.0, "HSE06": 464.2}, {"member": "Mg", "r²SCAN+rVV10": 450.3, "r²SCAN": 456.3, "PBEsol": 430.4, "LDA": 447.0, "HSE06": 452.1}, {"member": "Ca", "r²SCAN+rVV10": 441.1, "r²SCAN": 447.8, "PBEsol": 419.6, "LDA": 434.9, "HSE06": 445.1}, {"member": "Sr", "r²SCAN+rVV10": 455.5, "r²SCAN": 461.0, "PBEsol": 431.3, "LDA": 448.1, "HSE06": 458.4}, {"member": "Zn", "r²SCAN+rVV10": 462.3, "r²SCAN": 467.5, "PBEsol": 441.9, "LDA": 459.9, "HSE06": 462.8}], "agreement": {"margin": 2.0, "all methods": {"on_each_member's_sign": {"agree": 5, "disagree": 0}, "on_each_pair's_order": {"agree": 8, "disagree": 0, "too_close_to_tell": 2}}, "r²SCAN against r²SCAN+rVV10": {"on_each_member's_sign": {"agree": 5, "disagree": 0}, "on_each_pair's_order": {"agree": 9, "disagree": 0, "too_close_to_tell": 1}, "mean_difference": 5.42, "mean_absolute_difference_as_percent_of_the_mean_size": 1.2, "mean_absolute_difference_in_changes_between_members_as_percent_of_their_mean_size": 11.3}, "PBEsol against r²SCAN+rVV10": {"on_each_member's_sign": {"agree": 5, "disagree": 0}, "on_each_pair's_order": {"agree": 9, "disagree": 0, "too_close_to_tell": 1}, "mean_difference": -21.3, "mean_absolute_difference_as_percent_of_the_mean_size": 4.7, "mean_absolute_difference_in_changes_between_members_as_percent_of_their_mean_size": 16.1}, "LDA against r²SCAN+rVV10": {"on_each_member's_sign": {"agree": 5, "disagree": 0}, "on_each_pair's_order": {"agree": 9, "disagree": 0, "too_close_to_tell": 1}, "mean_difference": -4.32, "mean_absolute_difference_as_percent_of_the_mean_size": 0.9, "mean_absolute_difference_in_changes_between_members_as_percent_of_their_mean_size": 23.2}, "HSE06 against r²SCAN+rVV10": {"on_each_member's_sign": {"agree": 5, "disagree": 0}, "on_each_pair's_order": {"agree": 9, "disagree": 0, "too_close_to_tell": 1}, "mean_difference": 1.62, "mean_absolute_difference_as_percent_of_the_mean_size": 0.5, "mean_absolute_difference_in_changes_between_members_as_percent_of_their_mean_size": 20.9}}}, {"quantity": "the barrier on the lowest free path found, in meV per formula unit", "methods_and_checks": ["DFT, from structures that the learned potential PET-MAD proposed. Each semilocal functional has its own relaxations, and any other method is a single point on those of r²SCAN+rVV10. A barrier is its top over the starting state, so it leaves out the larger climb from any lower structure on the way. On a free path the rows of atoms needn't reverse in step, so its barrier depends on the cell's size. The main method is r²SCAN+rVV10. The other methods have only the saddle that is highest in the main one. Barriers have no measured values. The nearest checks against measurements follow, for r²SCAN+rVV10. The steepest slope of a uniform reversal's energy against its polarisation, in stress-free cells, against alloy films' coercive fields: 4.0 times as large on 9 values (mark 50%). This missed our marks. In clamped AlScN it's 6 times. Films switch by nuclei and moving walls. That slope's relative changes, against those of coercive fields: the changes are 39% off; 12 of 14 go the right way. This met our marks."], "members": [{"member": "Be", "r²SCAN+rVV10": 115.5, "r²SCAN": 109.5, "PBEsol": 108.6, "LDA": 116.1, "HSE06": 106.3}, {"member": "Mg", "r²SCAN+rVV10": 113.6, "r²SCAN": 107.6, "PBEsol": 106.6, "LDA": 114.1, "HSE06": 104.3}, {"member": "Ca", "r²SCAN+rVV10": 108.8, "r²SCAN": 102.7, "PBEsol": 102.0, "LDA": 109.3, "HSE06": 99.5}, {"member": "Sr", "r²SCAN+rVV10": 104.0, "r²SCAN": 98.5, "PBEsol": 97.5, "LDA": 104.1, "HSE06": 96.1}, {"member": "Zn", "r²SCAN+rVV10": 115.2, "r²SCAN": 109.0, "PBEsol": 108.1, "LDA": 115.9, "HSE06": 105.2}], "agreement": {"margin": 2.0, "all methods": {"on_each_member's_sign": {"agree": 5, "disagree": 0}, "on_each_pair's_order": {"agree": 7, "disagree": 0, "too_close_to_tell": 3}}, "r²SCAN against r²SCAN+rVV10": {"on_each_member's_sign": {"agree": 5, "disagree": 0}, "on_each_pair's_order": {"agree": 7, "disagree": 0, "too_close_to_tell": 3}, "mean_difference": -5.96, "mean_absolute_difference_as_percent_of_the_mean_size": 5.3, "mean_absolute_difference_in_changes_between_members_as_percent_of_their_mean_size": 5.1}, "PBEsol against r²SCAN+rVV10": {"on_each_member's_sign": {"agree": 5, "disagree": 0}, "on_each_pair's_order": {"agree": 7, "disagree": 0, "too_close_to_tell": 3}, "mean_difference": -6.86, "mean_absolute_difference_as_percent_of_the_mean_size": 6.2, "mean_absolute_difference_in_changes_between_members_as_percent_of_their_mean_size": 4.8}, "LDA against r²SCAN+rVV10": {"on_each_member's_sign": {"agree": 5, "disagree": 0}, "on_each_pair's_order": {"agree": 7, "disagree": 0, "too_close_to_tell": 3}, "mean_difference": 0.48, "mean_absolute_difference_as_percent_of_the_mean_size": 0.4, "mean_absolute_difference_in_changes_between_members_as_percent_of_their_mean_size": 4.4}, "HSE06 against r²SCAN+rVV10": {"on_each_member's_sign": {"agree": 5, "disagree": 0}, "on_each_pair's_order": {"agree": 7, "disagree": 0, "too_close_to_tell": 3}, "mean_difference": -9.14, "mean_absolute_difference_as_percent_of_the_mean_size": 8.2, "mean_absolute_difference_in_changes_between_members_as_percent_of_their_mean_size": 14.6}}}, {"quantity": "the polarisation that reverses by the layered hexagonal structure, in μC/cm²", "methods_and_checks": ["DFT, from structures that the learned potential PET-MAD proposed. Each semilocal functional has its own relaxations, and any other method is a single point on those of r²SCAN+rVV10. The nearest checks against measurements follow, for r²SCAN+rVV10. The polarisation, against the remanent one of AlScN, AlBN, AlYN, AlGdN, GaScN and ZnMgO films: 7% off on 15 values (mark 10%); the changes are 37% off; 6 of 6 go the right way. This met our marks."], "members": [{"member": "Be", "r²SCAN+rVV10": 134.1, "r²SCAN": 133.5, "PBEsol": 133.8, "LDA": 136.5}, {"member": "Mg", "r²SCAN+rVV10": 132.1, "r²SCAN": 131.5, "PBEsol": 131.7, "LDA": 134.5}, {"member": "Ca", "r²SCAN+rVV10": 130.4, "r²SCAN": 129.8, "PBEsol": 130.0, "LDA": 132.7}, {"member": "Sr", "r²SCAN+rVV10": 129.8, "r²SCAN": 129.1, "PBEsol": 129.4, "LDA": 132.1}, {"member": "Zn", "r²SCAN+rVV10": 132.7, "r²SCAN": 132.0, "PBEsol": 132.3, "LDA": 135.1}], "agreement": {"margin": 0.3, "all methods": {"on_each_member's_sign": {"agree": 5, "disagree": 0}, "on_each_pair's_order": {"agree": 10, "disagree": 0}}, "r²SCAN against r²SCAN+rVV10": {"on_each_member's_sign": {"agree": 5, "disagree": 0}, "on_each_pair's_order": {"agree": 10, "disagree": 0}, "mean_difference": -0.64, "mean_absolute_difference_as_percent_of_the_mean_size": 0.5, "mean_absolute_difference_in_changes_between_members_as_percent_of_their_mean_size": 2.8}, "PBEsol against r²SCAN+rVV10": {"on_each_member's_sign": {"agree": 5, "disagree": 0}, "on_each_pair's_order": {"agree": 10, "disagree": 0}, "mean_difference": -0.38, "mean_absolute_difference_as_percent_of_the_mean_size": 0.3, "mean_absolute_difference_in_changes_between_members_as_percent_of_their_mean_size": 1.8}, "LDA against r²SCAN+rVV10": {"on_each_member's_sign": {"agree": 5, "disagree": 0}, "on_each_pair's_order": {"agree": 10, "disagree": 0}, "mean_difference": 2.36, "mean_absolute_difference_as_percent_of_the_mean_size": 1.8, "mean_absolute_difference_in_changes_between_members_as_percent_of_their_mean_size": 2.8}}}]}